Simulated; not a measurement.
{"formula": "NaBaYCl6", "space_group": "P-31c", "property": "lattice thermal conductivity", "of": {"temperature_K": 300}, "method": {"name": "harmonic phonons by finite displacements in r²SCAN+rVV10", "program": "Our DFT code for the forces and phonopy 4.13 for the interpolation, with our own scripts for the force constants and sums", "known_error": "In our tests of r²SCAN, 11 of 136 crystals with a measured structure had an imaginary mode, and in 7 crystals whose lowest mode was at 20i to 73i cm⁻¹, VASP's lay within 9 cm⁻¹ of it."}, "notes": ["The remaining notes are on the crystal's structure and ground state.", "The gap of a halide in r²SCAN+rVV10 is typically 25 to 35% too narrow, by our tests."], "caution": "Some of these results are doubtful; see the notes after them.", "structure": {"cell": {"a": 6.975, "c": 13}, "sites": [["Na", "2c", "1/3", "2/3", 0.25], ["Ba", "2b", 0, 0, 0], ["Y", "2d", "2/3", "1/3", 0.25], ["Cl", "12i", 0.0125, 0.3687, 0.6336]], "relaxed_in": "r²SCAN+rVV10", "starting_structure": "a calculated one from the Alexandria database"}, "values": {"conductivity_W_per_m_K": null}, "ground_state": {"method": "r²SCAN+rVV10", "program": "our DFT code", "energy_above_hull_meV_per_atom": 49, "magnetic_order": "none"}, "notes_on_the_results": {"notes": ["No conductivity was calculated, since the Boltzmann equation needs every phonon to be real.", "There are imaginary modes at 1 of the 4 wavevectors that were calculated. The lowest calculated mode is 12i cm⁻¹ at M. It has 47% of its kinetic energy on Ba and 38% on Cl, and moves the atoms mostly perpendicular to c. Ba moves furthest. So the crystal would probably distort at 0 K, unless zero-point motion prevents it. Heat can make such a structure stable, which harmonic phonons can't show."]}, "run_times": {"this_property": ["Our DFT code, r²SCAN+rVV10 single point (18 atoms, 24 k-points): 32 s on 4 vCPUs (Intel Xeon).", "Our DFT code, r²SCAN+rVV10 single point, 47 runs: from 8 s (18 atoms, 24 k-points) to 45 s (36 atoms, 12 k-points) on 16 vCPUs, summing to 18 min.", "Our DFT code, r²SCAN DFPT permittivity and Born charges with their ground state (18 atoms, 32 k-points, further k-points of its own for the field's response): 16 s on 16 vCPUs (Intel Xeon).", "phonopy, phonon spectrum and thermal properties from given force constants (18 atoms): 5 s on 4 vCPUs (AMD EPYC).", "phonopy, phonon density of states from given force constants (18 atoms): 3 s on 4 vCPUs (AMD EPYC).", "Together these used 4.8 vCPU-hours."]}}